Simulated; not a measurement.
{"formula": "Rb4TeS", "space_group": "P4/mmm", "property": "refractive index and optical absorption", "method": {"name": "r²SCAN+rVV10 by independent particles, moved to HSE06's gap, without excitons, local fields, phonons or spin–orbit coupling", "program": "dft", "known_error": "In our tests on 54 crystals with direct gaps over 1.2 eV, it missed the refractive index measured below the gap by 3% on average, while Abbe numbers were about a quarter too high, and absorption near the edge was often only half the measured."}, "notes": ["If p, d or f levels of Te form a band edge, spin–orbit coupling mixes them, which can brighten a weak or forbidden transition, though not one that parity forbids.", "The onsets share the error of HSE06's gap. In our tests on 150 semiconductors to which it gave 1 to 4 eV, HSE06 missed the measured gap by 0.3 eV on average, and was up to about 1 eV too narrow in ionic ones.", "The remaining notes are on the crystal's structure and ground state.", "The gap in r²SCAN+rVV10 is typically 20 to 30% too narrow, by our tests.", "With spin–orbit coupling a gap in r²SCAN+rVV10 is usually too narrow, so it needn't be nearer the real one than the gap without."], "caution": "Some of these results are doubtful; see the notes after them.", "values": {"refractive_index_at_long_wavelengths": 1.83, "electronic_permittivity": 3.36, "refractive_index_at_589_nm": 1.94, "refractive_index_at_589_nm_by_polarisation": {"across c": 1.93, "along c": 1.95}, "birefringence_at_long_wavelengths": 0.012, "birefringence_at_589_nm": 0.016, "abbe_number": null, "onset_of_direct_absorption_at_1_per_μm_eV": 3.05, "onset_above_band_gap_eV": 0.35, "onset_of_direct_absorption_at_10_per_μm_eV": 3.63, "direct_absorption_at_589_nm_per_μm": 0, "efficiency_of_an_ideal_solar_cell_0.5_μm_thick_by_direct_absorption_percent": 4.3}, "structure": {"cell": {"a": 5.69, "c": 8.175}, "sites": [["Rb", "4i", 0, 0.5, 0.2698], ["Te", "1a", 0, 0, 0], ["S", "1d", 0.5, 0.5, 0.5]], "relaxed_in": "r²SCAN+rVV10", "starting_structure": "a calculated one from the Open Quantum Materials Database"}, "ground_state": {"method": "r²SCAN+rVV10", "program": "dft", "energy_above_hull_meV_per_atom": 22, "magnetic_order": "none"}, "notes_on_the_results": {"notes": ["Every transition is moved up by 0.57 eV, which makes the least direct gap 2.70 eV, as in HSE06. That is also its band gap.", "The transition across r²SCAN+rVV10's least direct gap, at Γ, is weak: its Kane energy 2|p|²/m is 0.16 eV, as a mean over polarisations (0.24 across c and 0.00 along c). That is summed over the 2 transitions within about 0.03 eV of the lowest. The first transition at that point whose mean Kane energy is 1 eV or more lies 0.35 eV higher.", "Direct absorption that is under 1 per μm, but can still matter in a thick piece, begins at the least direct gap of 2.70 eV.", "The polarisations' onsets lie close together: their spread, from where one reaches 1 per μm to where all do, is 0.01 eV.", "Up to 10 eV, the mean ε₂, smoothed by 0.1 eV, has peaks of 4.0 at 4.2 eV, 6.6 at 5.8 eV and 3.3 at 8.6 eV.", "The mean index rises by 0.0969 from 656 to 486 nm, for an Abbe number of 9.7, which doesn't count, since the crystal absorbs at or near those wavelengths.", "Sunlight (AM1.5G) offers 4.0 mA/cm² above the band gap of 2.70 eV, of which a film 500 nm thick on a mirror, with no reflection at its front, absorbs 1.9. With only the radiative loss of a perfect absorber with that gap, a film's efficiency would be 4.3%.", "Spin–orbit coupling, which is left out, narrows the least direct gap by 0.18 eV, and may move the onsets by as much."]}, "run_times": {"this_property": ["HSE06 single point (6 atoms, 32 k-points): 9 s on 16 vCPUs (Intel Xeon).", "r²SCAN+rVV10 single point with independent-particle optics (6 atoms, 64 k-points, 73 bands, k·p interpolation between the k-points): 30 s on 4 vCPUs (Intel Xeon).", "r²SCAN+rVV10 single point with independent-particle optics (6 atoms, 64 k-points, 1 k-point for the optics, 15 empty bands): 15 s on 4 vCPUs (Intel Xeon).", "Together these used 5.4 vCPU-minutes."]}}